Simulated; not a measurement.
{"formula": "Sr8GeBi5", "space_group": "I-4", "property": "magnetic ground state among collinear orders", "method": {"name": "r²SCAN+rVV10", "program": "dft", "known_error": "On metals with no moment on V to Ni or in an f shell in our tests, it told rightly whether a magnet has a net moment or is an antiferromagnet in 4 of 7, gave moments to 7 of 18 that have no magnetic order, and made weak magnets' moments several times too large. Its competing phases and elements may have used any of our builds. Put on one zero, their energies agreed within 0.13 meV per atom in nine of ten, but about one magnetic run in fifty ended in another state."}, "notes": ["The moments are spins alone, and a site's is that within a sphere whose radius is about 0.4 of its atom's shortest bond.", "The values with spin–orbit coupling rest on a further run, with no atom moved and the spins started along c. All the others leave it out.", "r²SCAN+rVV10 can give a metal moments that are too large, or that the real one lacks, and can choose the wrong order."], "caution": "Some of these results are doubtful; see the notes after them.", "values": {"magnetic_order": "antiferromagnetic", "kind_of_order_is_decided_in_this_method": true, "net_moment_μB_per_formula_unit": 0.0, "site_moments_μB": {"Ge": [0.82, -0.82]}, "with_spin_orbit": {"sizes_of_spin_moments_μB": {"Ge": 0.61}}, "without_it_on_the_same_k_points": {"sizes_of_spin_moments_μB": {"Ge": 0.82}}, "list_of_orders": [{"order": "the ground state's order (spins opposed in all of the Ge–Ge pairs at 8.70 Å)", "energy_meV_per_magnetic_atom": -18.9}, {"order": "spins opposed in half of the Ge–Ge pairs at 8.70 Å", "energy_meV_per_magnetic_atom": -9.3}, {"order": "parallel spins", "energy_meV_per_magnetic_atom": 0}, {"order": "no moments", "energy_meV_per_magnetic_atom": 100}]}, "structure": {"cell": {"a": 10.049, "c": 10.054}, "sites": [["Sr", "8g", 0.0721, 0.3231, 0.9502], ["Sr", "8g", 0.074, 0.1784, 0.3063], ["Ge", "2a", 0, 0, 0], ["Bi", "2c", 0, 0.5, 0.25], ["Bi", "8g", 0.1291, 0.2512, 0.6282]], "relaxed_in": "r²SCAN+rVV10", "starting_structure": "a calculated one from the Alexandria database"}, "ground_state": {"method": "r²SCAN+rVV10", "program": "dft", "energy_above_hull_meV_per_atom": 80}, "notes_on_the_results": {"notes": ["By their coarse meshes of k-points, the list's energies can be several meV off.", "Spins are opposed in all of the Ge–Ge pairs at 8.70 Å and in none at 10.05 Å. The spins form alternating (001) layers, 5.0 Å apart. With its spins parallel, the net moment is 1.84 μB per formula unit, which counts the spin outside the spheres too.", "This is the lowest state found from four collinear starts. The list's distances and energies, per Ge, are from rougher runs with fewer k-points, on the structure relaxed from parallel spins. With the two compared states relaxed and with the full k-points, this state lies 25 meV per Ge below parallel spins.", "Spin–orbit coupling takes the ground state's density of states at the Fermi level from 0.41 to 0.53 per eV per atom."]}}